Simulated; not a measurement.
{"formula": "Y3InO", "space_group": "Pm-3m", "property": "surface energy and work function", "of": {"face": "(1 1 1)", "terminations": ["Y3In, with O at 1.38 Å beneath it as cut", "O, with Y3In at 1.38 Å beneath it as cut"]}, "method": {"name": "r²SCAN on a slab", "program": "dft", "known_error": "In our r²SCAN tests, work functions were 0.2 eV too low on average and up to 0.7 (37 faces of 16 crystals), and five elements' mean surface energies within 21% of measurement; compounds' are untested."}, "notes": ["The surface stress is rough: in our test on one face of a metal, it went from 0.8 to 1.9 N/m with the mesh and the thickness.", "The cut breaks 15.2 Y–In (3.37 Å), 15.2 Y–Y (3.37 Å) and 7.6 Y–O (2.39 Å) bonds per nm², for the two new faces together.", "The slab's two sides differ, so its energy and stress are their means, and any pair of numbers is in the order of the terminations.", "The slab is bare and stoichiometric. A learned potential (PET-OMat) chose its cut and starting positions, from which r²SCAN relaxed it, with its middle held. A reconstruction may have been missed, and no other thickness was tried."], "values": {"mean_surface_energy_J_per_m2": 1.05, "work_function_eV": [3.54, 4.03], "mean_tensile_surface_stress_averaged_over_directions_N_per_m": 0.3, "outer_atoms_move_out_from_slab_middle_A": [{"Y": 0.12, "In": -0.06}, {"O": -0.38}]}, "structure": {"cell": {"a": 4.771}, "sites": [["Y", "3c", 0, 0.5, 0.5], ["In", "1a", 0, 0, 0], ["O", "1b", 0.5, 0.5, 0.5]], "relaxed_in": "r²SCAN", "starting_structure": "a calculated one, made by putting other elements into a structure from the Materials Project or the Crystallography Open Database and relaxing it with the learned potential PET-OMat", "slab": {"atoms": 30, "thickness_A": 16.5, "surface_cell": {"a": 6.75, "b": 6.75, "gamma": 60.0}}}, "ground_state": {"method": "r²SCAN", "program": "dft", "energy_above_hull_meV_per_atom": 14, "magnetic_order": "none"}, "notes_on_the_results": {"notes": ["Another cut of this face gives 1.05 J/m²."]}, "run_times": {"this_property": ["The learned potential PET-OMat, first guess at the structure, which DFT may not use (5 atoms): 8 s on 4 vCPUs (AMD EPYC).", "The learned potential PET-OMat, screening and relaxations of candidate slabs, 3 runs (at most 112 atoms): from 27 s (1 face) to 2.2 min (7 faces) on 16 vCPUs, summing to 3.3 min.", "r²SCAN relaxation in a fixed cell, 5 runs (cell with vacuum): from 17 s (15 atoms, 64 k-points, 4 steps) to 2.0 min (60 atoms, 24 k-points, 5 steps) on 16 vCPUs (AMD EPYC), summing to 4.6 min.", "r²SCAN single point, 4 runs: from 9 s (5 atoms, 2,016 k-points) to 38 s (5 atoms, 1,944 k-points) on 4 vCPUs (AMD EPYC), summing to 1.8 min.", "r²SCAN single point, 6 runs: from 21 s (10 atoms, 1,080 k-points) to 1.7 min (60 atoms, 45 k-points, cell with vacuum) on 16 vCPUs, summing to 5.1 min.", "Together these used 3.6 vCPU-hours.", "These runs were for 5 cuts of its faces together."]}}